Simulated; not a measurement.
{"formula": "BaYCo2O5", "space_group": "P1", "property": "band gap", "method": {"name": "HSE06, without phonons or spin–orbit coupling", "program": "dft", "known_error": "In our tests HSE06 left no gap in two magnets that are measured to have one of about 1 eV or more."}, "notes": ["The calculation keeps the crystal's symmetry, so it could miss a gap that needs orbitals or charges to order, or atoms to pair.", "The remaining notes are on the crystal's structure and ground state.", "A real form can lie above another if it is made at high pressure or temperature. DFT can also misrank two forms, as r²SCAN puts rutile above anatase, and hcp Co above bcc.", "r²SCAN+U can choose the wrong magnetic order, or give one to a crystal that really has none.", "With a U, an order of the d orbitals can distort a crystal far more than it really does."], "caution": "The crystal's structure or ground state is in some doubt; see the notes after the results.", "structure": {"cell": {"a": 3.903, "b": 7.496, "c": 7.796, "alpha": 89.95, "beta": 89.97, "gamma": 89.89}, "sites": [["Ba", "1a", 0, 0, 0], ["Ba", "1a", 0.0002, 0.0073, 0.4812], ["Y", "1a", 0.9968, 0.509, 0.4912], ["Y", "1a", 0.9981, 0.5087, 0.9909], ["Co", "1a", 0.4921, 0.7408, 0.7401], ["Co", "1a", 0.4979, 0.2564, 0.7413], ["Co", "1a", 0.5003, 0.2772, 0.2392], ["Co", "1a", 0.5017, 0.7428, 0.242], ["O", "1a", 0.496, 0.0104, 0.2414], ["O", "1a", 0.4975, 0.6983, 0.4925], ["O", "1a", 0.4979, 0.3242, 0.497], ["O", "1a", 0.4979, 0.7012, 0.9889], ["O", "1a", 0.4987, 0.327, 0.986], ["O", "1a", 0.5043, 0.0184, 0.7421], ["O", "1a", 0.9965, 0.3211, 0.241], ["O", "1a", 0.9985, 0.3238, 0.7412], ["O", "1a", 0.9979, 0.6949, 0.2409], ["O", "1a", 0.9993, 0.7011, 0.7403]], "relaxed_in": "r²SCAN+U (U = 2.3 eV on Co)", "starting_structure": "a measured one from the Crystallography Open Database"}, "values": {"sizes_of_the_largest_moments_within_atomic_spheres_μB": {"Co": 2.84, "O": 0.28}}, "ground_state": {"method": "r²SCAN+U", "program": "dft", "energy_above_hull_meV_per_atom": 33, "band_gap_eV": 0.0, "magnetic_order": "ferrimagnetic"}, "notes_on_the_results": {"notes": ["Neither spin has a gap at the Fermi level in HSE06.", "The remaining notes are on the crystal's structure and ground state.", "The crystal's structure is within 0.1 Å of space group Pm.", "The crystal's relaxation began in space group Pmma with 18 atoms in the primitive cell, and didn't keep that symmetry.", "Another structure of this formula, one from the Materials Project in space group Pmc2_1, lies 6 meV per atom below the crystal.", "The crystal comes out as a metal with its U, which suits insulators: a U favours moments, and an order of charges or orbitals that would open a gap can be missed."]}, "run_times": {"this_property": ["HSE06 single point with band energies, 2 runs (18 atoms, 64 k-points, bands at 5 k-points, spin-polarised): 24 to 81 min each on 16 vCPUs (AMD EPYC).", "PBEsol+U single point, 2 runs (18 atoms, 12 k-points, spin-polarised): 13 s to 1.7 min each on 4 vCPUs (AMD EPYC).", "PBEsol+U search for the lowest filling of the orbitals (18 atoms, 12 k-points, spin-polarised, light settings): 2.9 min on 4 vCPUs (AMD EPYC).", "Together these used 28 vCPU-hours."]}}